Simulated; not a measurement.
{"material": "amorphous Si₅₈Al₄₂ oxynitride with 49% N", "family": "silicate glasses and oxynitrides", "design": {"base": "Si", "second": "Al", "second_percent": 42, "third": null, "third_percent": 0, "fourth": null, "fourth_percent": 0, "nitrogen": 49}, "nominal_atomic_percent": {"Al": 17.23, "N": 28.9, "O": 30.08, "Si": 23.79}, "method": "One cell of this glass, which learned potentials quenched from the melt and DFT then relaxed. One cell's values scatter about the glass's. Springs kept the hot anions from pairing. So fast a quench leaves more disorder than a real glass has, and the composition may really crystallise or unmix. VASP then calculated the cells in r²SCAN+rVV10 at one k-point, without spin. A cell counts as relaxed if no force is over 0.15 eV/Å. A learned potential proposes how the ions follow a strain or a field, and directions in which it slides are pinned. That can leave one cell's modulus a fifth too high. The moduli are Voigt's averages, an upper bound. Neighbours are counted within 1.32 times the cation's usual distance to its three nearest anions, and their means are over the cations. The mean bond length averages each kind of bond's median. The formation energy is from the elements' crystals and molecules, whose runs had their own cutoff and k-meshes, with no correction. The electrons' responses are plain r²SCAN's. The spectrum is of independent electrons on a finer mesh, with the empty bands raised by HSE06's shift. Tauc's line is fitted where α is 30,000 to 200,000 per cm, and no gap is given where it ends well below the cells' lowest transitions. The index is at 633 nm, from ε∞ in a finite field, with that spectrum's dispersion.", "check_against_measurements": {"summary": "Against measurements on dense films and bulk glasses of oxides and oxynitrides, this method's mean error, and its root-mean-square error in a change, were: density 1% low and 5% (45 cases); Young's modulus 18% low and 21% (29 cases); index 1% high and 3% (34 cases); dielectric constant κ 3% low and 37% (76 cases); Tauc gap 13% low and 23% (31 cases, and 1 with no value). Over amorphous materials of all sorts, they were 1% high and 2% for 50 bond lengths, and 1% high and 13% for 53 coordination numbers. No formation energy or thermal conductivity was compared.", "properties": {"density": {"bar": "met", "least_change_taken_as_resolved": "12%"}, "Young's modulus": {"bar": "missed, with an error in a change of 21% (23% among films), against a bar of 11% and 64% for predicting no change", "least_change_taken_as_resolved": "26%"}, "refractive index": {"bar": "missed, with an error in a change of 4.1% among films, against a bar of 3.5% and 19% for predicting no change", "least_change_taken_as_resolved": "7%"}, "dielectric constant κ": {"bar": "missed, with an error in a change of 37% (45% among films), against a bar of 15% and 90% for predicting no change", "least_change_taken_as_resolved": "45%"}, "Tauc gap": {"bar": "missed, with an error in a change of 23%, against a bar of 9% and 39% for predicting no change", "least_change_taken_as_resolved": "26%"}, "mean bond length": {"bar": "missed, with an error in a change of 2.7% among films, against a bar of 2% and 22% for predicting no change", "least_change_taken_as_resolved": "4%"}, "mean coordination number": {"bar": "missed, with an error in a change of 13% (15% among films), against a bar of 10% and 69% for predicting no change", "least_change_taken_as_resolved": "17%"}}}, "atoms_in_the_cell": {"Al": 17, "N": 29, "O": 30, "Si": 24}, "density_g_per_cm3": 3.069, "youngs_modulus_gpa": 189.172, "mean_coordination": 4.268, "mean_bond_length_angstrom": 1.771, "formation_energy_ev_per_atom": -2.034, "static_dielectric_constant": 10.458, "refractive_index": 1.862, "tauc_gap_ev": 4.729, "bulk_modulus_gpa": 135.397, "shear_modulus_gpa": 74.645, "electronic_dielectric_constant": 3.39, "hse06_gap_between_levels_at_gamma_ev": 4.198, "failures": [], "structure_from_the_learned_potential": {"cubic_cell_side_angstrom": 10.36, "positions_angstrom": {"Al": [[7.902, 9.468, 3.686], [4.999, 8.895, 4.591], [10.305, 1.879, 10.274], [4.385, 8.233, 2.051], [1.707, 4.237, 5.132], [8.585, 10.125, 7.987], [5.968, 0.777, 3.177], [3.97, 7.886, 9.651], [10.166, 9.757, 5.294], [5.994, 2.034, 7.957], [8.014, 7.419, 6.03], [7.046, 3.486, 5.396], [4.099, 2.276, 4.841], [2.901, 7.168, 6.237], [7.142, 4.762, 8.521], [1.908, 6.979, 0.759], [7.35, 0.17, 0.449]], "N": [[9.729, 8.783, 8.662], [0.532, 0.974, 5.964], [4.448, 10.01, 2.85], [5.843, 2.44, 3.989], [3.317, 3.719, 5.471], [5.285, 7.716, 0.547], [0.048, 5.957, 8.376], [0.536, 3.85, 6.657], [3.194, 1.599, 1.027], [3.084, 4.45, 8.107], [1.72, 10.191, 2.972], [5.696, 3.417, 6.707], [6.795, 3.087, 9.221], [0.622, 8.301, 4.44], [8.343, 5.247, 10.005], [1.669, 8.079, 9.637], [9.475, 6.281, 5.772], [4.327, 3.71, 0.265], [8.85, 0.663, 9.804], [3.641, 9.698, 10.068], [6.694, 5.005, 4.128], [6.934, 0.47, 7.532], [0.444, 3.518, 9.509], [6.744, 3.699, 1.611], [7.452, 6.409, 1.84], [5.948, 8.285, 6.145], [6.465, 10.152, 4.615], [8.57, 9.238, 6.177], [2.634, 7.666, 2.269]], "O": [[1.437, 7.687, 7.002], [4.479, 5.994, 6.301], [10.34, 1.548, 1.646], [5.8, 1.235, 0.54], [7.294, 10.333, 2.211], [1.863, 4.004, 1.9], [4.303, 4.261, 2.702], [7.657, 8.761, 0.09], [3.18, 2.119, 3.299], [3.258, 6.192, 10.217], [2.239, 9.951, 7.689], [0.951, 0.313, 9.886], [9.462, 10.314, 3.681], [3.428, 0.919, 5.777], [1.835, 6.009, 5.215], [10.051, 9.28, 1.334], [4.158, 7.709, 7.923], [7.86, 7.667, 4.112], [5.446, 7.519, 3.38], [0.563, 3.252, 4.22], [8.333, 4.374, 7.248], [0.301, 5.856, 3.301], [9.355, 4.153, 1.867], [2.002, 2.029, 7.904], [3.259, 8.383, 4.864], [0.522, 5.802, 0.739], [5.404, 5.557, 8.811], [8.587, 2.568, 5.365], [7.083, 6.547, 7.434], [4.481, 1.512, 8.714]], "Si": [[6.861, 9.791, 6.217], [2.155, 9.698, 9.28], [6.878, 7.505, 0.683], [0.465, 4.761, 2.155], [4.209, 0.928, 10.167], [3.345, 3.253, 1.745], [2.061, 8.587, 3.581], [7.972, 4.833, 1.249], [10.031, 5.065, 9.76], [2.119, 0.907, 6.738], [9.905, 9.656, 10.101], [3.102, 0.682, 2.489], [10.191, 2.53, 5.513], [4.008, 4.919, 9.488], [0.368, 6.679, 4.723], [4.218, 4.304, 6.707], [5.937, 3.05, 0.243], [0.15, 0.144, 2.389], [0.587, 7.595, 8.347], [5.841, 3.904, 3.086], [6.818, 6.551, 3.443], [9.729, 5.135, 6.984], [1.551, 3.548, 8.115], [5.497, 7.006, 7.23]]}}, "structure_relaxed_by_dft": {"cubic_cell_side_angstrom": 10.299, "positions_angstrom": {"Al": [[7.882, 9.421, 3.68], [4.976, 8.934, 4.455], [10.051, 1.729, 10.176], [4.475, 8.333, 1.929], [1.712, 4.151, 5.106], [8.535, 10.135, 7.882], [5.987, 0.846, 3.042], [4.421, 7.953, 9.644], [10.12, 9.72, 5.235], [5.971, 2.011, 8.01], [7.951, 7.422, 5.94], [7.065, 3.587, 5.541], [4.047, 2.241, 4.846], [2.816, 7.047, 5.939], [6.887, 4.646, 8.344], [1.913, 7.037, 0.729], [7.23, 9.896, 0.424]], "N": [[9.662, 8.777, 8.306], [0.531, 0.961, 5.984], [4.42, 10.024, 2.809], [5.767, 2.432, 4.094], [3.319, 3.684, 5.57], [5.872, 8.129, 0.451], [10.202, 5.921, 8.311], [0.515, 3.832, 6.619], [3.094, 1.626, 1.029], [2.989, 4.484, 8.206], [1.696, 10.193, 3.022], [5.712, 3.611, 6.924], [6.829, 3.032, 9.292], [0.651, 8.239, 4.424], [8.098, 5.427, 10.01], [1.265, 8.098, 9.689], [9.401, 6.254, 5.708], [4.308, 3.729, 0.344], [8.671, 0.404, 9.754], [3.563, 9.552, 10.138], [6.605, 5.02, 4.233], [6.88, 0.524, 7.403], [0.23, 3.465, 9.429], [6.676, 3.533, 1.742], [7.323, 6.199, 1.898], [5.967, 8.26, 5.933], [6.414, 10.172, 4.501], [8.489, 9.24, 5.991], [2.701, 7.684, 2.214]], "O": [[1.633, 7.429, 7.077], [4.341, 6.056, 6.358], [10.244, 1.583, 1.613], [5.68, 1.187, 0.657], [7.268, 10.14, 2.153], [1.856, 4.054, 1.899], [4.261, 4.289, 2.764], [8.307, 8.298, 0.148], [3.135, 2.17, 3.302], [3.418, 6.429, 10.198], [2.26, 9.847, 7.699], [0.869, 0.31, 9.767], [9.418, 0.013, 3.66], [3.399, 0.894, 5.781], [1.776, 5.911, 4.981], [10.112, 9.231, 1.373], [4.468, 7.94, 7.974], [7.846, 7.619, 4.028], [5.412, 7.532, 3.277], [0.576, 3.187, 4.189], [8.202, 4.332, 7.127], [0.106, 5.848, 3.157], [9.312, 4.059, 1.674], [1.996, 2.039, 7.904], [3.259, 8.361, 4.783], [0.532, 5.777, 0.654], [5.382, 5.545, 8.917], [8.528, 2.558, 5.323], [6.995, 6.517, 7.332], [4.463, 1.438, 8.728]], "Si": [[6.825, 9.811, 6.075], [2.067, 9.587, 9.289], [7.312, 7.057, 0.441], [0.431, 4.751, 2.045], [4.135, 0.887, 10.187], [3.312, 3.265, 1.785], [2.062, 8.57, 3.512], [7.834, 4.677, 1.309], [9.847, 5.057, 9.702], [2.103, 0.877, 6.772], [9.818, 9.28, 10.002], [3.05, 0.726, 2.491], [10.126, 2.482, 5.483], [3.981, 4.971, 9.548], [0.286, 6.623, 4.581], [4.146, 4.336, 6.817], [5.894, 2.94, 0.332], [0.143, 0.189, 2.355], [0.511, 7.538, 8.206], [5.772, 3.887, 3.212], [6.739, 6.528, 3.444], [9.621, 5.097, 6.906], [1.461, 3.531, 8.132], [5.486, 7.121, 7.065]]}}, "run_times": ["melt and quench on the learned potential PET-MAD-S 1.6 (with VASP's single points, to correct its pressure), 6 runs (95 to 100 atoms): 4,828 to 6,425 s each on 4 vCPUs (AMD EPYC).", "r²SCAN+rVV10 relaxation in VASP, 6 runs (95 to 100 atoms): 164 to 657 s each on 16 vCPUs (AMD EPYC, Intel Xeon).", "r²SCAN response to a field in VASP, 4 runs (95 to 100 atoms): 404 to 1,115 s each on 16 vCPUs (AMD EPYC, Intel Xeon).", "r²SCAN+rVV10 force constants in VASP, 4 runs (95 to 100 atoms): 310 to 602 s each on 16 vCPUs (AMD EPYC, Intel Xeon).", "r²SCAN+rVV10 elastic constants in VASP, 5 runs (100 atoms): 462 to 1,228 s each on 16 vCPUs (AMD EPYC, Intel Xeon).", "HSE06 levels in VASP, 4 runs (95 to 100 atoms): 92 to 183 s each on 16 vCPUs (AMD EPYC, Intel Xeon).", "r²SCAN optical spectrum in VASP, 4 runs (95 to 100 atoms): 316 to 726 s each on 16 vCPUs (AMD EPYC, Intel Xeon).", "r²SCAN+rVV10 elastic constants in VASP, with no result: 852 s on 16 vCPUs (AMD EPYC)."]}